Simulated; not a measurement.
{"title": "Cl• breaking the last Si–Si back bond of (*Si)SiCl₃, on Si(100)-(2×1), with one H on each dimer atom (after 2 HCl)", "sort": "a radical's attack on the last back bond", "process": "chemical etching, by neutral molecules or atoms in a vacuum, with no ions, light or solvent", "equation": "(*Si)SiCl₃ + Cl(g) → *Si• + SiCl₄(g)", "notation": "A star marks an atom that is bound to the rest of the solid, a dot a dangling bond, and (g) one molecule or atom in the gas.", "surface": "Si(100)-(2×1), with one H on each dimer atom. On the reacting Si atom, Cl took the place of H. The surface had already been through (*Si)₂(*SiH)SiCl + HCl(g) → (*Si)₂SiCl₂ + *SiH₂. Then came (*Si)₂SiCl₂ + HCl(g) → (*Si)SiCl₃ + *SiH. Each earlier step gave the lowest such product that a search found, whatever its barrier.", "molecules": ["Cl, chlorine atom"], "series": [{"series": "A radical breaks one of a surface atom's bonds (the etchant: Cl; the atom's end groups: Cl₃; the atom's bonds to the solid: 1; the atom that the radical attacks: the reacting one; the earlier steps: 2 × HCl; the kind of bond: one to the solid)", "what_changes": "the surface and its site", "here": "Si(100)-(2×1), with one H on each dimer atom; site 1; (*Si)SiCl₃; bond to *Si (a back bond)"}, {"series": "A radical breaks one of a surface atom's bonds (the etchant: Cl; the surface: Si(100)-(2×1), with one H on each dimer atom; the site: 1; the atom's end groups at first: Cl; the atom that the radical attacks: the reacting one; the kind of bond: one to the solid; the earlier steps' gas: HCl)", "what_changes": "the number of earlier steps on that atom, and where an atom has unlike bonds the one that breaks", "here": "2, (*Si)SiCl₃, bond to *Si (a back bond)"}, {"series": "A radical breaks one of a surface atom's bonds (the etchant: X; the surface: Si(100)-(2×1), with one H on each dimer atom; the site: 1; the bond: to *Si (a back bond); the atom's end groups: X₃; the atom's bonds to the solid: 1; the atom that the radical attacks: the reacting one; the earlier steps: 2 × HX)", "what_changes": "the halogen X", "here": "Cl"}], "method": {"slab": "The slab was cut from the bulk crystal, with 7 atomic layers and an H-capped back. The lowest 2 layers and their H are held. For this record DFT relaxed all but the 32 held atoms of the slab's 84 (Si₅₆H₂₅Cl₃), in a periodic cell of 10.87 by 10.87 Å at 90° (1.18 nm²) that is 27.5 Å high.", "dft": "Plane-wave PAW DFT, with a cutoff of 510 eV (around which the plane waves fade out), a 2×2 mesh of k-points shifted from Γ by 0.5 and 0.5 of a step, Gaussian smearing of 0.01 eV and a dipole correction. Each gas is one molecule in a box, at the same cutoff. Structures were converged on r²SCAN+rVV10's own forces, to 0.03 eV/Å unless a doubt says otherwise, by our optimiser, in which a learned potential only chooses the next point. Each energy is then a single point with a search for lower electronic states, magnetic ones included. The values in HSE06-D3(BJ), rev-vdW-DF2 and RPBE are such single points on r²SCAN+rVV10's structures, and not those methods' own minima or saddles. RPBE has no dispersion term, so can put a state that dispersion binds, as it does a large adsorbed molecule, far too high.", "search": "Paths were searched with the potential PET-MAD (PET-MAD-S 1.6, learned from r²SCAN without spin), with D3(BJ) added. From 1 choice of reacting atoms it relaxed 95 poses with the bonds half made, tried to climb from 4 of them to saddles, and drove the bonds from 10 other starts, and found 12 paths, repeats included. The lowest paths, if any, were then tried in DFT. Each saddle has a negative curvature in DFT, and was followed down on both sides. A lower path, or another reaction altogether, may exist. Any barrier between the gas and the path's start wasn't searched for in DFT. Beside those counts, a second search from 21 new starts, with another learned potential, offered DFT one further path. Paths that begin after some other reaction were refused. The lowest product was also sought by a second search, from new starts. DFT's best path from those searches began with the radical already bound, with its top at -1.02 eV from the reactants apart in r²SCAN+rVV10. In a further try DFT led the etchant to the bond along 5 open lines, which PET-MAD had helped to choose. On a line, one of the etchant's atoms was held near points 0.2 Å apart while the rest relaxed roughly, and was then let go. Saddles were sought freely from the humps of any line that ended as asked. Of 5 starts, 5 gave the step's new bonds with no other change, and none took the etchant to another atom or bond. The path that is given came from that try.", "clusters": "A value “on a cluster” is the slab's in HSE06-D3(BJ), plus the named method's less HSE06-D3(BJ)'s on H9Cl4Si5, which is cut from each structure around the reacting atoms, with H on its 8 cut bonds. A gas is its own cluster. Those runs are the DFT code's, all-electron and scalar-relativistic, with the functionals in x2c-TZVPPall with added diffuse functions, and with no counterpoise correction. CCSD(T) is on restricted Hartree–Fock orbitals, with a frozen core and frozen natural orbitals, in x2c-TZVPPall, and MP2 adds the step to x2c-QZVPPall with diffuse functions, without extrapolating. Whatever the cluster leaves out, such as most of a molecule's binding by dispersion, stays the hybrid's.", "zero_point_terms": "They are harmonic, from the vibrations of 10 atoms at and around the reacting bonds, with all the others held.", "warnings": "The optimiser's points go through the program's interface for dynamics, which can warn of a trajectory's energy whenever the search jumps to an unrelated structure. A real change of electronic state at a given structure shows against its single point, and is then listed as a doubt."}, "known_errors": ["For five abstractions of H from silanes and germane by H or Br atoms in the gas, whose measured activation energies are 0.03 to 0.22 eV, r²SCAN+rVV10 and HSE06-D3(BJ) gave no barrier, and CCSD(T) on r²SCAN+rVV10's paths was 67% too low, so all missed our mark. The highest step of one atom's removal didn't predict the measured activation energies of eight whole etches of Si and SiO₂, and missed our mark. Three of those, all by halogens or their atoms, had a stage for which no path to a stable product was found, and the other five were off by 0.8 eV on average (about 80%).", "In a random 44 steps with a whole barrier, a harder search from another seed moved that by a mean 0.04 eV (3%), and lowered no highest saddle by over 0.05 eV, but in two it found only a barrier 0.3 or 0.5 eV (5 or 48%) higher. Of eight with a partial or stray path, it lowered one by 1.05 eV (75% of those barriers' mean). Of 11 with no barrier, it gave a saddle in one. ", "Energies are electronic ones, extrapolated to no smearing, with no zero-point, thermal or entropy terms and no spin–orbit coupling. They hold for this slab and coverage, and the slab's size wasn't varied for this case.", "A surface that earlier steps prepared may not be in its lowest form. ", "The earlier steps leave the group in a pit, where its neighbours' new atoms can press on it, and its leaving relieves that strain. ", "A radical's barrier depends on the side from which it comes, and even a harder search can miss the best side. "], "doubts": ["Semilocal DFT spreads an unpaired electron too widely, which usually lowers a radical's barriers, and can remove them.", "Spin–orbit coupling is left out. It lowers a free halogen atom more than a bound one, so energies from the gas are too low, slightly for Cl and most for I.", "This is the flat monohydride, whereas a wafer that was last cleaned in HF is rougher and richer in H.", "Some of these results are doubtful; see the notes after them."], "reacting_bonds": {"mechanism_searched": "The radical binds to the reacting Si atom, and the bond parts. An attack on the bond's other atom is another step.", "site_and_mechanism": "directly", "bonds_to_form": ["Si49–Cl85"], "bonds_to_break": ["Si49–Si48"]}, "outcome": "One saddle was found on the path. The step's largest rise is from the path's end to the products apart. A free etchant may well be drawn to another atom first.", "values": [{"quantity": "barrier", "definition": "The energy of the saddle less that of the path's start.", "eV": {"r²SCAN+rVV10": 0.27, "CCSD(T) on a cluster": null, "HSE06-D3(BJ)": 0.48, "rev-vdW-DF2": 0.17, "RPBE": 0.36, "ωB97M-V on a cluster": null}, "agreement": "The slab's 3 methods with dispersion span 0.31 eV, or 115% of r²SCAN+rVV10's value.", "zero_point_term_to_add_eV": {"r²SCAN+rVV10": -0.01}}, {"quantity": "saddle's energy from the gas", "definition": "The energy of the saddle less that of the reactants apart. It's negative where the saddle lies below the gas's level.", "eV": {"r²SCAN+rVV10": -0.05, "CCSD(T) on a cluster": null, "HSE06-D3(BJ)": 0.28, "rev-vdW-DF2": -0.28, "RPBE": 0.14, "ωB97M-V on a cluster": null}, "agreement": "The slab's 3 methods with dispersion disagree on the sign, and span 0.56 eV. RPBE, without dispersion, has the opposite sign to r²SCAN+rVV10.", "zero_point_term_to_add_eV": {"r²SCAN+rVV10": 0.0}}, {"quantity": "reverse barrier", "definition": "The energy of the saddle less that of the path's end.", "eV": {"r²SCAN+rVV10": 2.59, "CCSD(T) on a cluster": null, "HSE06-D3(BJ)": 2.74, "rev-vdW-DF2": 2.26, "RPBE": 2.99, "ωB97M-V on a cluster": null}, "agreement": "The slab's 3 methods with dispersion span 0.48 eV, or 19% of r²SCAN+rVV10's value.", "zero_point_term_to_add_eV": {"r²SCAN+rVV10": -0.03}}, {"quantity": "largest rise", "definition": "Each method's own largest rise from one state to a later one, between the reactants and the products, among the states that it calculated. In r²SCAN+rVV10 it's from the path's end to the products apart.", "eV": {"r²SCAN+rVV10": 0.35, "CCSD(T) on a cluster": null, "HSE06-D3(BJ)": 0.52, "rev-vdW-DF2": 0.36, "RPBE": 0.36, "ωB97M-V on a cluster": null}, "agreement": "The slab's 3 methods with dispersion span 0.17 eV, or 49% of r²SCAN+rVV10's value.", "zero_point_term_to_add_eV": {"r²SCAN+rVV10": -0.01}}, {"quantity": "adsorption energy", "definition": "The energy of the path's start less that of the reactants apart. It's negative where the gas binds, before it reacts. Only places near the reacting sites were searched.", "eV": {"r²SCAN+rVV10": -0.32, "CCSD(T) on a cluster": -0.1, "HSE06-D3(BJ)": -0.2, "rev-vdW-DF2": -0.44, "RPBE": -0.21, "ωB97M-V on a cluster": -0.16}, "agreement": "The slab's 3 methods with dispersion agree on the sign, and span 0.24 eV, or 75% of r²SCAN+rVV10's value. RPBE, without dispersion, has the same sign as r²SCAN+rVV10.", "zero_point_term_to_add_eV": {"r²SCAN+rVV10": 0.01}}, {"quantity": "reaction energy", "definition": "The energy of the products apart less that of the reactants apart. It's negative where the step releases energy. The surface after was relaxed from this path's end, and may not be in its lowest form.", "eV": {"r²SCAN+rVV10": -2.29, "CCSD(T) on a cluster": null, "HSE06-D3(BJ)": -1.94, "rev-vdW-DF2": -2.17, "RPBE": -3.11, "ωB97M-V on a cluster": null}, "agreement": "The slab's 3 methods with dispersion agree on the sign, and span 0.35 eV, or 15% of r²SCAN+rVV10's value. RPBE, without dispersion, has the same sign as r²SCAN+rVV10.", "zero_point_term_to_add_eV": {"r²SCAN+rVV10": 0.01}}, {"quantity": "reaction energy before anything leaves", "definition": "The energy of the path's end less that of the reactants apart.", "eV": {"r²SCAN+rVV10": -2.64, "CCSD(T) on a cluster": null, "HSE06-D3(BJ)": -2.46, "rev-vdW-DF2": -2.54, "RPBE": -2.85, "ωB97M-V on a cluster": null}, "agreement": "The slab's 3 methods with dispersion agree on the sign, and span 0.18 eV, or 7% of r²SCAN+rVV10's value. RPBE, without dispersion, has the same sign as r²SCAN+rVV10.", "zero_point_term_to_add_eV": {"r²SCAN+rVV10": 0.02}}, {"quantity": "desorption energy of what leaves", "definition": "The energy of the products apart less that of the path's end. It includes the surface's relaxation afterwards, and no barrier to it was searched for.", "eV": {"r²SCAN+rVV10": 0.35, "CCSD(T) on a cluster": null, "HSE06-D3(BJ)": 0.52, "rev-vdW-DF2": 0.36, "RPBE": -0.27, "ωB97M-V on a cluster": null}, "agreement": "The slab's 3 methods with dispersion agree on the sign, and span 0.17 eV, or 49% of r²SCAN+rVV10's value. RPBE, without dispersion, has the opposite sign to r²SCAN+rVV10.", "zero_point_term_to_add_eV": {"r²SCAN+rVV10": -0.01}}], "rate_constants": {"about": "log₁₀ of rates in s⁻¹ over one saddle at one site, by harmonic transition-state theory. Each takes its method's energies, and r²SCAN+rVV10's quantum vibrations of the atoms that the zero-point terms cover, with those under 50 cm⁻¹ raised to that. The spread is that of the methods with dispersion. It isn't the whole error, since tunnelling, other paths, anharmonic motion and the other atoms' entropy are left out. None is given where a barrier is too low for the theory, or from a molecule that the method binds by under 3kT. They haven't been checked against measurements, and aren't rates of growth or etching.", "tables": [{"of": "From the gas over the saddle. It's for a free site and an ideal gas at 1 Torr, and holds while adsorbed molecules mostly desorb again. None is given where they would mostly fill the site.", "rates": [{"celsius": 25, "log10_per_second": {"r²SCAN+rVV10": null, "HSE06-D3(BJ)": -0.5, "rev-vdW-DF2": null, "RPBE": 1.8}}, {"celsius": 250, "log10_per_second": {"r²SCAN+rVV10": 4.8, "HSE06-D3(BJ)": 1.6, "rev-vdW-DF2": null, "RPBE": 2.9}}, {"celsius": 600, "log10_per_second": {"r²SCAN+rVV10": 4.7, "HSE06-D3(BJ)": 2.8, "rev-vdW-DF2": null, "RPBE": 3.6}}]}, {"of": "From the path's start over the saddle. The molecule can desorb instead, so this doesn't rank gases by how readily they react.", "rates": [{"celsius": 25, "log10_per_second": {"r²SCAN+rVV10": 7.8, "HSE06-D3(BJ)": 4.2, "rev-vdW-DF2": 9.4, "RPBE": 6.2}, "spread_in_decades": 5.2}, {"celsius": 250, "log10_per_second": {"r²SCAN+rVV10": 9.7, "HSE06-D3(BJ)": 7.6, "rev-vdW-DF2": 10.6, "RPBE": 8.8}, "spread_in_decades": 3.0}, {"celsius": 600, "log10_per_second": {"r²SCAN+rVV10": 10.7, "HSE06-D3(BJ)": null, "rev-vdW-DF2": 11.3, "RPBE": null}}]}, {"of": "Backwards from the path's end over the saddle. The molecule can desorb instead, so this doesn't rank gases by how readily they react.", "rates": [{"celsius": 25, "log10_per_second": {"r²SCAN+rVV10": -31.0, "HSE06-D3(BJ)": -33.6, "rev-vdW-DF2": -25.5, "RPBE": null}, "spread_in_decades": 8.1}, {"celsius": 250, "log10_per_second": {"r²SCAN+rVV10": -12.3, "HSE06-D3(BJ)": -13.8, "rev-vdW-DF2": -9.2, "RPBE": null}, "spread_in_decades": 4.6}, {"celsius": 600, "log10_per_second": {"r²SCAN+rVV10": -2.4, "HSE06-D3(BJ)": -3.3, "rev-vdW-DF2": -0.5, "RPBE": null}, "spread_in_decades": 2.8}]}]}, "notes": ["A separate search over sites and conformers found no product of this equation alone that lies more than 0.05 eV below this path's.", "CCSD(T) on a cluster gave no energy for the saddle, the path's end and the surface after the step. A closed shell or a doublet on the cluster can't stand for the slab's spin.", "HSE06-D3(BJ)'s values, and those on a cluster that build on them, are less sure, since the program warned of the saddle (gap may close, unstable filling).", "ωB97M-V on a cluster gave no energy for the saddle, the path's end and the surface after the step. A closed shell or a doublet on the cluster can't stand for the slab's spin."], "states": {"about": "All of these are r²SCAN+rVV10's, unless a key names another method. An atom's number is its place in the cell, and a bonded neighbour is any atom within about 1.3 times the sum of the covalent radii, which at a saddle can be a mere contact. Energies count from the surface before the step, with any arriving gas far away. An imaginary wavenumber is from DFT's curvature along a direction that the optimiser's model gave, so its size is a lower limit. Stiff vibrations are the harmonic ones above 1300 cm⁻¹, of the atoms around the reacting bonds alone. Bader's charges are left out where their basins were doubtful, and on a slab with covalent bonds between like atoms, where their signs can mislead. Löwdin's are on another scale, and are too positive by the electrons that their orbitals miss, as their mean shows. Atoms' moments are Hirshfeld's. A slab's gap and edges are those of the whole thin slab at its k-points, surface states and underside included, so they aren't the material's own. Those points omit Γ, so they can overstate even the slab's gap, and serve only to compare states. Where a molecule has no bound empty level, its LUMO is a state of its box. The dipole is the whole cell's, and is positive where its positive end is on top.", "in_order": [{"state": "the surface before the step", "is": "a minimum", "lengths_Å": {"Si49–Si48": 2.39}, "stiff_vibrations_per_cm": [2199], "bonded_neighbours_Å": {"Si48": "Si56 2.37, Si49 2.39, Si33 2.39, Si36 2.40", "Si49": "Cl81 2.05, Cl80 2.06, Cl83 2.06, Si48 2.39"}, "loewdin_charges_e": {"Si48": -0.01, "Si49": 0.88, "mean of all atoms": 0.04}, "gap_eV": {"r²SCAN+rVV10": 1.8, "HSE06-D3(BJ)": 2.24}, "band_edges_from_the_vacuum_eV": {"r²SCAN+rVV10": {"highest_filled": -5.53, "lowest_empty": -3.72}, "HSE06-D3(BJ)": {"highest_filled": -5.79, "lowest_empty": -3.55}}, "dipole_e_Å": -0.14}, {"state": "the arriving gas", "is": "an atom of Cl", "bonded_neighbours_Å": {"Cl85": "none"}, "loewdin_charges_e": {"Cl85": 0.01, "mean of all atoms": 0.01}, "moments_muB": {"molecule": 1.0, "Cl85": 1.0}}, {"state": "the path's start", "is": "a minimum", "energy_eV": -0.32, "lengths_Å": {"Si49–Cl85": 3.76, "Si49–Si48": 2.39}, "stiff_vibrations_per_cm": [2204], "bonded_neighbours_Å": {"Si48": "Si56 2.37, Si33 2.39, Si49 2.39, Si36 2.40", "Si49": "Cl80 2.05, Cl83 2.05, Cl81 2.05, Si48 2.39", "Cl85": "none"}, "loewdin_charges_e": {"Si48": -0.01, "Si49": 0.89, "Cl85": -0.23, "mean of all atoms": 0.04}, "moments_muB": {"cell": 1.0, "Cl85": 0.73}, "gap_eV": {"r²SCAN+rVV10": 0.02, "HSE06-D3(BJ)": 0.07}, "dipole_e_Å": -0.78}, {"state": "the saddle", "is": "a saddle", "energy_eV": -0.05, "lengths_Å": {"Si49–Cl85": 2.87, "Si49–Si48": 2.45}, "angles_deg": {"Si48–Si49–Cl85": 168}, "imaginary_wavenumber_per_cm": 194, "stiff_vibrations_per_cm": [2207], "bonded_neighbours_Å": {"Si48": "Si56 2.38, Si33 2.39, Si36 2.42, Si49 2.45", "Si49": "Cl81 2.05, Cl80 2.05, Cl83 2.06, Si48 2.45", "Cl85": "none"}, "loewdin_charges_e": {"Si48": -0.02, "Si49": 0.92, "Cl85": -0.39, "mean of all atoms": 0.04}, "moments_muB": {"cell": 0.92, "Cl85": 0.42}, "gap_eV": {"r²SCAN+rVV10": 0.0, "HSE06-D3(BJ)": 0.0}, "dipole_e_Å": -1.0}, {"state": "the path's end", "is": "a minimum", "energy_eV": -2.64, "lengths_Å": {"Si49–Cl85": 2.02, "Si49–Si48": 4.85}, "stiff_vibrations_per_cm": [2178], "bonded_neighbours_Å": {"Si48": "Si36 2.33, Si56 2.34, Si33 2.36", "Si49": "Cl85 2.02, Cl80 2.02, Cl81 2.02, Cl83 2.02", "Cl85": "Si49 2.02"}, "loewdin_charges_e": {"Si48": 0.0, "Si49": 1.17, "Cl85": -0.2, "mean of all atoms": 0.04}, "moments_muB": {"cell": 1.0, "Si48": 0.53}, "gap_eV": {"r²SCAN+rVV10": 0.9, "HSE06-D3(BJ)": 1.24}, "dipole_e_Å": 0.06}, {"state": "the surface after the step", "is": "a minimum", "stiff_vibrations_per_cm": [2161], "bonded_neighbours_Å": {"Si48": "Si36 2.33, Si56 2.34, Si33 2.35"}, "loewdin_charges_e": {"Si48": 0.01, "mean of all atoms": 0.04}, "moments_muB": {"cell": 1.0, "Si48": 0.54}, "gap_eV": {"r²SCAN+rVV10": 0.92, "HSE06-D3(BJ)": 1.25}, "band_edges_from_the_vacuum_eV": {"r²SCAN+rVV10": {"highest_filled": -4.84, "lowest_empty": -3.91}, "HSE06-D3(BJ)": {"highest_filled": -5.02, "lowest_empty": -3.77}}, "dipole_e_Å": 0.04}, {"state": "the leaving gas", "is": "a molecule of SiCl₄", "lengths_Å": {"Si49–Cl85": 2.02}, "bonded_neighbours_Å": {"Si49": "Cl80 2.02, Cl85 2.02, Cl83 2.02, Cl81 2.02", "Cl85": "Si49 2.02"}, "loewdin_charges_e": {"Si49": 1.19, "Cl85": -0.2, "mean of all atoms": 0.08}, "homo_lumo_gap_eV": {"r²SCAN+rVV10": 7.08, "HSE06-D3(BJ)": 7.89}}]}, "structures": {"about": "Positions in Å of the reacting groups and the atoms that hold them, with the vacuum along +z. The minima and saddles are r²SCAN+rVV10's. The slab is periodic in its plane, so two bonded atoms may be printed a cell apart.", "the path's start": "Si33 -0.05 5.43 12.52; Si36 2.76 2.83 12.42; Si48 1.28 4.00 13.90; Si49 1.57 5.03 16.04; Si56 0.41 2.06 14.95; Cl80 -0.36 5.17 16.72; Cl81 2.54 3.75 17.32; Cl83 2.34 6.90 16.39; Cl85 1.86 5.28 19.78", "the saddle": "Si33 -0.04 5.41 12.55; Si36 2.74 2.85 12.46; Si48 1.30 4.05 13.98; Si49 1.56 5.05 16.20; Si56 0.42 2.07 14.95; Cl80 -0.46 5.09 16.58; Cl81 2.68 3.58 17.08; Cl83 2.30 6.97 16.19; Cl85 1.55 5.73 18.99", "the path's end": "Si33 -0.02 5.44 12.48; Si36 2.75 2.76 12.29; Si48 1.35 3.97 13.72; Si49 1.62 5.52 18.30; Si56 0.50 2.18 14.96; Cl80 -0.17 5.43 17.37; Cl81 2.53 3.72 18.20; Cl83 2.78 6.93 17.41; Cl85 1.34 6.03 20.24"}, "notes_on_the_results": {"doubts": ["A lower electronic state turned up at the path's end, and was relaxed there. The path itself was followed in a higher one.", "One of the potential's lowest adsorbed complexes reacted as DFT relaxed it, by this step or another, so there may be a way with no barrier."]}, "run_times": ["r²SCAN+rVV10 relaxation, with the learned potential PET-MAD choosing the steps, 13 runs (80 to 85 atoms): 39 to 1,266 s each on 16 vCPUs (AMD EPYC, Intel Xeon).", "r²SCAN+rVV10 single point, with a search for lower electronic states, 19 runs (80 to 85 atoms): 43 to 382 s each on 16 vCPUs (AMD EPYC, Intel Xeon).", "search for the lowest product with the learned potential PET-MAD and D3(BJ), 3 runs (82 to 85 atoms): 57 to 230 s each on 16 vCPUs (AMD EPYC, Intel Xeon).", "r²SCAN+rVV10 relaxation of a molecule in the DFT code, with the learned potential PET-MAD choosing the steps, 5 runs (1 to 5 atoms): 11 to 75 s each on 8 vCPUs (AMD EPYC, Intel Xeon).", "r²SCAN+rVV10 single point of a molecule in the DFT code, with a search for lower electronic states, 5 runs (1 to 5 atoms): 14 to 127 s each on 8 vCPUs (AMD EPYC, Intel Xeon).", "relaxations with the learned potential PET-MAD and D3(BJ) (84 atoms): 174 s on 8 vCPUs (AMD EPYC).", "search for the step's paths with the learned potential PET-MAD and D3(BJ) (85 atoms): 1,686 s on 16 vCPUs (AMD EPYC).", "starts for a second search with the learned potential PET-MAD and D3(BJ) (85 atoms): 155 s on 8 vCPUs (AMD EPYC).", "searches for saddles and their ends with a learned potential, and not DFT (85 atoms): 18 s on one shared H100.", "single points on a second search's paths with the learned potential PET-MAD and D3(BJ) (85 atoms): 48 s on 4 vCPUs (AMD EPYC).", "r²SCAN+rVV10 search for saddles and their ends in the DFT code, with the learned potential PET-MAD choosing the steps (85 atoms): 1,732 s on 16 vCPUs (Intel Xeon).", "first guesses at the step's saddles with the learned potential PET-MAD and D3(BJ) (85 atoms): 136 s on 16 vCPUs (AMD EPYC).", "relaxations with a learned potential, and not DFT (80 atoms): 5 s on one shared H100.", "checks of the proposed structures with the learned potential PET-MAD and D3(BJ) (85 atoms): 31 s on 8 vCPUs (AMD EPYC).", "rev-vdW-DF2 single point of a molecule in the DFT code, with a search for lower electronic states, 2 runs (1 to 5 atoms): 12 to 102 s each on 8 vCPUs (AMD EPYC).", "RPBE single point of a molecule in the DFT code, with a search for lower electronic states, 2 runs (1 to 5 atoms): 7 to 35 s each on 8 vCPUs (AMD EPYC).", "HSE06-D3(BJ) single point of a molecule in the DFT code, with a search for lower electronic states, 2 runs (1 to 5 atoms): 13 to 33 s each on 8 vCPUs (AMD EPYC).", "rev-vdW-DF2 single point, with a search for lower electronic states (84 atoms): 54 s on 16 vCPUs (Intel Xeon).", "RPBE single point, with a search for lower electronic states (84 atoms): 25 s on 16 vCPUs (AMD EPYC).", "HSE06-D3(BJ) single point, with a search for lower electronic states (84 atoms): 25 s on one H200.", "rev-vdW-DF2 single points on 4 structures in the DFT code, with a search for lower electronic states, 2 runs (85 atoms): 276 to 377 s each on 16 vCPUs (AMD EPYC, Intel Xeon).", "RPBE single points on 4 structures in the DFT code, with a search for lower electronic states, 2 runs (85 atoms): 227 to 340 s each on 16 vCPUs (AMD EPYC).", "HSE06-D3(BJ) single points on 4 structures in the DFT code, with a search for lower electronic states (85 atoms): 59 s on one H200.", "r²SCAN+rVV10 force constants by finite differences in the DFT code, 9 runs (80 to 85 atoms): 417 to 2,075 s each on 16 vCPUs (AMD EPYC, Intel Xeon).", "r²SCAN+rVV10 force constants by finite differences in the DFT code, 2 runs (1 to 5 atoms): 55 to 80 s each on 8 vCPUs (AMD EPYC).", "search for open lines to the bond with the learned potential PET-MAD and D3(BJ) (85 atoms): 635 s on 16 vCPUs (AMD EPYC).", "r²SCAN+rVV10 search for a direct attack in the DFT code, with the learned potential PET-MAD choosing the steps, 5 runs (85 atoms): 1,780 to 3,614 s each on 16 vCPUs (AMD EPYC, Intel Xeon).", "HSE06-D3(BJ) single points on 4 structures in the DFT code, with a search for lower electronic states (85 atoms): 98 s on one H100.", "single points of a molecule or a capped cluster in HSE06-D3(BJ), ωB97M-V, r²SCAN+rVV10, in a triple-zeta basis, in the DFT code, 4 runs (1 to 18 atoms): 4 to 355 s each on 8 vCPUs (AMD EPYC, Intel Xeon).", "CCSD(T) of a molecule or a capped cluster in a triple-zeta basis, with MP2 in a quadruple-zeta one, in the DFT code (17 atoms): 125 s on 16 vCPUs (Intel Xeon).", "CCSD(T) of a molecule or a capped cluster in a triple-zeta basis, with MP2 in a quadruple-zeta one, in the DFT code, 2 runs (1 to 5 atoms): 3 to 25 s each on 8 vCPUs (AMD EPYC, Intel Xeon).", "CCSD(T) of a molecule or a capped cluster in a triple-zeta basis, with MP2 in a quadruple-zeta one, in the DFT code (18 atoms): 1,567 s on 32 vCPUs (Intel Xeon)."]}